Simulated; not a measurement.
{"formula": "Mg5SeS4", "space_group": "I4/mmm", "property": "point defect", "of": {"defect": "interstitial Se"}, "method": {"name": "r²SCAN supercell at one k-point, searched from several starting structures in PBEsol, corrected for its size, and set against HSE06's band edges", "program": "VASP 6.6.1, with our DFT code for the band edges and the permittivity, and pydefect 0.10.1 for the correction", "known_error": "This sort of defect wasn't checked systematically, but donors' levels deeper than 0.1 eV were 0.4 eV from measured ones on average, and anion vacancies' 0.6 eV; formation energies were 0.5 eV off for Schottky and Frenkel pairs, nearly all in halides, and a like calculation of neutral oxygen vacancies was 0.8 eV off."}, "notes": ["Charges from +2 to −2 were calculated, in a supercell of 90 atoms whose images lie 11.2 Å apart. There, at one mean-value k-point, away from Γ, VASP relaxed 22 defect structures with PBEsol, and then, with r²SCAN, the best at each charge that the defect held. A relaxation stops, often at its first step in the second functional, once it is predicted to gain under 4 meV more in the first or 8 meV in the second, and that gain is counted. One that runs out of steps may have up to 50 meV left. The size correction (after Kumagai and Oba) uses a static permittivity of 15.5 to 15.9 by axis.", "Aligned by the mean electrostatic potential, HSE06's valence-band top lies 0.40 eV below r²SCAN's, and its conduction-band bottom 0.07 eV below r²SCAN's, whose gap is 3.19 eV with the supercell's settings. Unless it is said below, a deep level stays put while those edges move, so its depth changes by that edge's shift.", "The remaining notes are on the crystal's structure and ground state.", "The gap in r²SCAN is typically 20 to 30% too narrow, by our tests."], "caution": "Some of these results are doubtful; see the notes after them.", "values": {"host_band_gap_eV": 3.51, "stable_charges": [2, 1, 0], "transition_levels": [{"charges": "+2/+1", "above_valence_band_eV": 0.42, "below_conduction_band_eV": 3.1}, {"charges": "+1/0", "above_valence_band_eV": 0.99, "below_conduction_band_eV": 2.52}], "formation_energy_with_fermi_level_at_valence_band_top_eV": {"+2": 1.79, "+1": 2.21, "0": 3.2, "-1": 6.91, "-2": 10.47}, "formation_energy_with_fermi_level_in_mid_gap_eV": 3.2, "growth_for_these_energies": {"favours_the_defect": "most", "chemical_potentials_from_elements_at_0_K_eV": {"Se": -0.03}, "in_equilibrium_with": ["the phases into which the crystal would decompose, in its place", "solid MgSe from the Materials Project", "solid MgSe₂ from the Materials Project"]}, "opposite_growth": {"chemical_potentials_from_elements_at_0_K_eV": {"Se": -2.95}, "in_equilibrium_with": ["the phases into which the crystal would decompose, in its place", "elemental Mg", "solid MgSe from the Materials Project"], "adds_to_formation_energy_eV": 2.91}, "unpaired_electrons": {"+2": 0, "+1": 1, "0": 0}, "capture_of_a_carrier": {"charge_before": 1, "captures": "electron", "zero_phonon_line_eV": 2.52, "relaxation_energy_eV": 0.32, "mean_phonon_energy_meV": null, "huang_rhys_factor": null, "classical_barrier_to_nonradiative_capture_eV": null, "emission_peak_if_radiative_eV": 2.2, "emission_width_at_300_K_eV": 0.37}}, "structure": {"cell": {"a": 3.722, "c": 26.274}, "sites": [["Mg", "2a", 0, 0, 0], ["Mg", "4e", 0, 0, 0.2003], ["Mg", "4e", 0, 0, 0.3964], ["Se", "2b", 0, 0, 0.5], ["S", "4e", 0, 0, 0.1018], ["S", "4e", 0, 0, 0.2989]], "relaxed_in": "r²SCAN", "starting_structure": "a calculated one from the Alexandria database"}, "ground_state": {"method": "r²SCAN", "program": "our DFT code", "energy_above_hull_meV_per_atom": 13, "magnetic_order": "none"}, "notes_on_the_results": {"notes": ["No negative state was found to be stable in the gap (though the crossing (0/−1) lies only 0.19 eV inside the conduction band).", "At a charge of 0, it has 1 S at 2.11 Å and 3 Mg at 2.48 Å, and one S atom has moved 1.1 Å away from it. At a charge of +1, with one unpaired electron and 75% of the atoms' spin on three Se and one S, it has 1 S at 2.09 Å and 1 Mg at 2.48 Å, and one S atom has moved 1.0 Å away from it. At a charge of +2, it has 1 S at 2.12 Å and 1 Mg at 2.45 Å, and one S atom has moved 0.8 Å away from it.", "At a charge of −2 it or the atoms near it can rearrange, but the best such structure that was found misses being stable by 0.24 eV where it comes nearest: it has 4 Mg at 2.45 Å and 4 S at 2.88 Å.", "These energies put the crystal 13 meV per atom above its competing phases of other formulas, which is within the functional's error, so it is taken as level with them, which narrows the chemical potentials' range or fixes them. From its element at 0 K, whatever else that would form, it costs 0.03 eV less.", "At a charge of +1 the defect can capture an electron from the conduction-band bottom, which frees 2.52 eV. The atoms then rearrange, by 59.3 amu^½ Å in mass-weighted distance, and give 0.32 eV to phonons, so the emission peaks at 2.20 eV. Of that relaxation, 0.21 eV is the correction for the cell's size, mostly for the ions' polarisation beyond it. The motion and its forces are only those within the cell. An atom moves by 1.5 Å or more, so that distance is too long if a like site lies nearer. By the forces that set off that motion, the phonons' mean energy is 65 meV, and so the Huang–Rhys factor is 4.9. That makes the band 0.34 eV wide at half its height in the cold, and 0.37 eV at 300 K. The two states' parabolas cross 3.8 eV up, which is the classical barrier to capture without light. Any error in HSE06's gap passes into these energies. One pair of parabolas doesn't describe so long a move, so the phonons' energy, the Huang–Rhys factor and the barrier can't be trusted. In our tests in GaN, this method's emission peaks were 0.15 to 0.9 eV too low.", "Each charge's spin was chosen at a k-point that splits degenerate levels, and in PBEsol unless another came close there, so a higher one may be the true one. Only its likeliest places were calculated, so a lower one may have been missed. Only the nearest neighbours are listed, so longer bonds may be left out. HSE06 often makes so wide a gap too narrow, by a few tenths of an eV or, in the widest, by over 2 eV, so levels may lie further from one edge or both than is given, and one just inside the true gap may be missed. The edges' error also passes into the formation energies of charged states, and of those with a shallow or localised carrier."]}, "run_times": {"this_property": ["Our DFT code, r²SCAN single point (10 atoms, 49 k-points): 6 s on 4 vCPUs (AMD EPYC).", "Our DFT code, HSE06 single point with band energies (10 atoms, 25 k-points, bands at 4 k-points): 22 s on 16 vCPUs (AMD EPYC).", "Our DFT code, r²SCAN single point with band energies (10 atoms, 144 k-points, bands at 4 k-points): 6 s on 4 vCPUs (AMD EPYC).", "Our DFT code, r²SCAN DFPT Γ-point phonons, permittivity and Born charges with their ground state (10 atoms, 49 k-points, further k-points of its own for the field's response): 23 s on 16 vCPUs (Intel Xeon).", "pydefect, finite-size charge corrections, 26 runs: 2 to 6 s each on 4 vCPUs (AMD EPYC), summing to 84 s.", "Its runs, timed or not, include those on the perfect crystal, and any on an element, but not those behind its hull of competing phases."]}}